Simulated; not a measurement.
{"series": "The residual resistivity of amorphous Ta–Al–C with about 10 at.% C", "what_changes": "the share of Al, in place of Ta", "about": "These values are gathered from the members' own records, and the series may have further members that aren't given here. A pair of members is compared in the methods that have both. The methods disagree on it if two put it in opposite orders, each by more than any stated margin, and it's otherwise too close to tell if one is within that margin. Signs are counted likewise. A percentage is null where the mean size is within the margin. Agreement between methods doesn't show that they're right.", "quantities": [{"quantity": "the residual resistivity, in µΩ·cm", "methods_and_checks": ["The Kubo–Greenwood formula on plane-wave DFT in VASP, with our own extrapolation from an added scattering rate η to none, in three glasses of about 140 atoms that a learned potential quenched, with their atoms at rest after relaxations by a learned potential and then PBEsol. The cells' scatter leaves a value unsure by several per cent or more, in all the methods alike, so close members' order is unsure. We haven't tested the size of the glass's cell, or the speed of its quench. This method missed its lab check on glasses. r²SCAN (or PBEsol, for one with moments) was off by a factor of 1.5 on average, where our limit for passing is 1.35, against the measured resistivities of 14 amorphous alloys of transition metals with Si, Al or N. It was too low for 12 of them, and sevenfold too low for the richest in Si. It also put two of Ti with Si in the wrong order, among three pairs that differ only in composition. All were of two elements, only one had N, and none had Cu, Ru, Rh, Ir, B, C, O or two transition metals."], "members": [{"member": "17.9 at.% Al", "r²SCAN": 168.0, "PBEsol": 156.0, "LDA": 152.0}, {"member": "35.7 at.% Al", "r²SCAN": 195.0, "PBEsol": 184.0, "LDA": 182.0}, {"member": "54.3 at.% Al", "r²SCAN": 194.0, "PBEsol": 184.0, "LDA": 183.0}], "agreement": {"margin": 10.0, "all methods": {"on_each_member's_sign": {"agree": 3, "disagree": 0}, "on_each_pair's_order": {"agree": 2, "disagree": 0, "too_close_to_tell": 1}}, "PBEsol against r²SCAN": {"on_each_member's_sign": {"agree": 3, "disagree": 0}, "on_each_pair's_order": {"agree": 2, "disagree": 0, "too_close_to_tell": 1}, "mean_difference": -11.0, "mean_absolute_difference_as_percent_of_the_mean_size": 5.9, "mean_absolute_difference_in_changes_between_members_as_percent_of_their_mean_size": 7.4}, "LDA against r²SCAN": {"on_each_member's_sign": {"agree": 3, "disagree": 0}, "on_each_pair's_order": {"agree": 2, "disagree": 0, "too_close_to_tell": 1}, "mean_difference": -13.3, "mean_absolute_difference_as_percent_of_the_mean_size": 7.2, "mean_absolute_difference_in_changes_between_members_as_percent_of_their_mean_size": 18.5}}}]}